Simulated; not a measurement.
{"formula": "Cr2S3", "space_group": "P-3", "property": "a calculation that gave no result", "of": {"calculation": "magnetocrystalline anisotropy", "settings": {"functional": "r2SCAN", "self-consistent": false}}, "method": {"name": "magnetocrystalline anisotropy, for the crystal as relaxed in r²SCAN", "program": "dft"}, "notes": ["The remaining notes are on the crystal's structure and ground state.", "r²SCAN can choose the wrong magnetic order, or give one to a crystal that really has none."], "caution": "The crystal's structure or ground state is in some doubt; see the notes after the results.", "structure": {"cell": {"a": 5.953, "c": 11.266}, "sites": [["Cr", "1a", 0, 0, 0], ["Cr", "1b", 0, 0, 0.5], ["Cr", "2d", "1/3", "2/3", 0.0092], ["Cr", "2d", "1/3", "2/3", 0.4838], ["Cr", "2d", "1/3", "2/3", 0.753], ["S", "6g", 0.0119, 0.3409, 0.8805], ["S", "6g", 0.0197, 0.6747, 0.6191]], "relaxed_in": "r²SCAN", "starting_structure": "a calculated one from the Materials Project"}, "ground_state": {"method": "r²SCAN", "program": "dft", "energy_above_hull_meV_per_atom": 0, "magnetic_order": "ferrimagnetic", "kind_of_order_is_decided_in_this_method": false}, "notes_on_the_results": {"notes": ["The anisotropy is not settled, since the spins' response to spin–orbit coupling comes out unstable. An unstable response may be the method's fault, or the calculated collinear order may be no minimum.", "The remaining notes are on the crystal's structure and ground state.", "The crystal's relaxation began in space group P3 with 20 atoms in the primitive cell, and ended within 0.03 Å of the higher symmetry of space group P-3.", "The magnetic order is undecided, since the lowest states are too close to rank with confidence.", "Against the structure on which the magnetic orders were first compared, the lowest one's relaxation strains the crystal by up to 1.1% and shifts atoms by up to 0.08 Å.", "Without a U, the gap in r²SCAN of a compound with moments on an open d shell can be several times too narrow."]}, "run_times": {"this_calculation": ["r²SCAN single point with force-theorem magnetic anisotropy, stopped by an error, 3 runs (20 atoms, 48 k-points, spin-polarised): 31 to 86 s each on 16 vCPUs, summing to 3.0 min."]}}